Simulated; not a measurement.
{"formula": "Ag3CuIn4Te8", "space_group": "P-4", "property": "surface energy and band edges", "of": {"face": "(1 0 1)", "terminations": ["Te, with Te at 0.11 Å, 2 In at 0.86 Å, Te at 1.55 Å, Te at 1.70 Å and 2 In at 2.28 Å beneath it as cut", "Ag, with Ag at 0.09 Å and 2 Te at 0.78 Å beneath it as cut"]}, "method": {"name": "r²SCAN+rVV10 on a slab, with HSE06 for the band edges that are marked so", "program": "dft", "known_error": "In our tests on ten faces, ionisation energies were on average 0.4 eV off in HSE06 and 0.8 in r²SCAN, and up to 1.1 and 1.7 too low (MgO), and seven faces' affinities 0.3 and 0.4 eV off on average, and up to 0.9 and 1.2; the surface energy is untested."}, "notes": ["Those differ slightly, which adds to the error of any difference between the runs, and can by itself fail a check.", "The cut breaks 5.5 Ag–Te (2.76 to 2.77 Å), 2.2 In–Te (2.81 to 2.82 Å) and 1.1 Cu–Te (2.59 Å) bonds per nm², for the two new faces together.", "The slab's two sides differ, so its energy and stress are their means, and any pair of numbers is in the order of the terminations.", "The slab is bare and stoichiometric. A learned potential (PET-OMat) chose its cut and starting positions, from which r²SCAN+rVV10 relaxed it, with its middle held. A reconstruction may have been missed.", "The remaining notes are on the crystal's structure and ground state.", "The ground state's two gaps alone don't show whether spin–orbit coupling has inverted the bands.", "r²SCAN+rVV10 puts Cu's and Ag's filled d levels too high, so such a compound's gap is typically 0.6 to 1.1 eV too narrow, and can close.", "With spin–orbit coupling a gap in r²SCAN+rVV10 is usually too narrow, unless the bands are inverted, so it needn't be nearer the real one than the gap without."], "caution": "Some of these results are doubtful; see the notes after them.", "values": {"mean_surface_energy_J_per_m2": 0.43, "ionisation_energy_eV": [5.11, 5.06], "electron_affinity_eV": [4.61, 4.55], "ionisation_energy_hse06_eV": [5.4, 5.35], "electron_affinity_hse06_eV": [4.42, 4.36], "mean_tensile_surface_stress_averaged_over_directions_N_per_m": 0.2, "outer_atoms_move_out_from_slab_middle_A": [{"Te": -0.2}, {"Ag": -1.22}]}, "structure": {"cell": {"a": 6.39, "c": 12.734}, "sites": [["Ag", "1a", 0, 0, 0], ["Ag", "2g", 0, 0.5, 0.2578], ["Cu", "1d", 0.5, 0.5, 0.5], ["In", "1b", 0, 0, 0.5], ["In", "1c", 0.5, 0.5, 0], ["In", "2g", 0, 0.5, 0.7464], ["Te", "4h", 0.2424, 0.2506, 0.1276], ["Te", "4h", 0.2641, 0.7336, 0.3834]], "relaxed_in": "r²SCAN+rVV10", "starting_structure": "a calculated one from the Materials Project", "slab": {"atoms": 48, "thickness_A": 17.1, "surface_cell": {"a": 6.39, "b": 14.25, "gamma": 90.0}}}, "ground_state": {"method": "r²SCAN+rVV10", "program": "dft", "energy_above_hull_meV_per_atom": 5, "magnetic_order": "none"}, "notes_on_the_results": {"notes": ["Relaxing forms new Ag–Ag bonds of 3.03 Å.", "It moves Ag atoms by up to 1.5 Å, so the values are of a face that has rearranged, and may no longer end as it was cut.", "The values leave out spin–orbit coupling, which takes the crystal's gap from 0.50 to 0.32 eV, and can move both band edges. If it inverts the bands, the real face may have states that cross the gap.", "Another cut of this face gives 0.43 J/m², as the mean of its two sides."]}, "run_times": {"this_property": ["The learned potential PET-OMat, first guess at the structure, which DFT may not use (16 atoms): 9 s on 4 vCPUs (AMD EPYC).", "The learned potential PET-OMat, screening and relaxations of candidate slabs, 3 runs (at most 128 atoms): from 68 s (1 face) to 8.3 min (13 faces) on 16 vCPUs (AMD EPYC), summing to 11 min.", "r²SCAN+rVV10 single point, 34 runs: from 19 s (16 atoms, 75 k-points) to 11 min (160 atoms, 6 k-points, cell with vacuum) on 16 vCPUs (Intel Xeon), summing to 95 min.", "r²SCAN+rVV10 single point (160 atoms, 15 k-points, cell with vacuum): 21 min on 32 vCPUs (Intel Xeon).", "r²SCAN+rVV10 single point (16 atoms, 60 k-points): 99 s on 4 vCPUs (Intel Xeon).", "r²SCAN+rVV10 relaxation in a fixed cell, 12 runs (cell with vacuum): from 72 s (32 atoms, 8 k-points, 5 steps) to 13 min (160 atoms, 4 k-points, 7 steps) on 16 vCPUs (Intel Xeon), summing to 51 min.", "r²SCAN+rVV10 single point with band energies, 6 runs: from 7 s (16 atoms, 75 k-points, bands at 1 k-point) to 6.2 min (64 atoms, 15 k-points, bands at 17 k-points, cell with vacuum) on 16 vCPUs, summing to 21 min.", "r²SCAN+rVV10 single point with band energies (16 atoms, 54 k-points, bands at 1 k-point): 43 s on 4 vCPUs (Intel Xeon).", "r²SCAN+rVV10 single point with band energies (160 atoms, 6 k-points, bands at 10 k-points, cell with vacuum): 15 min on 32 vCPUs (Intel Xeon).", "HSE06 single point (16 atoms, 54 k-points): 29 s on 32 vCPUs (AMD EPYC).", "HSE06 single point (16 atoms, 54 k-points): 3.2 min on 32 vCPUs (AMD EPYC).", "HSE06 single point, 5 runs (cell with vacuum): from 2.9 min (32 atoms, 6 k-points) to 5.7 min (48 atoms, 4 k-points) on 16 vCPUs (Intel Xeon), summing to 20 min.", "Together these used 74 vCPU-hours.", "These runs were for 7 cuts of its faces together."]}}